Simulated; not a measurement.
{"step": "CH3CH(CH3)OH* → CH3C(CH3)OH* + H*", "covered_by": "(EtCp)*, 3 in the cell, or 1.9 a nm²", "abbreviations": {"EtCp": "ethylcyclopentadienyl, C7H9"}, "face": "Ir(111)", "about": "Part of a network of reactions for the thermal atomic layer deposition of Ir on itself. The slab was cut from the crystal at rev-vdW-DF2's lattice (a = 3.859 Å), and is 11.1 Å thick, with its lowest 67% of atoms held. In rev-vdW-DF2's tests of this slab with Cl, CO and an adatom, a finer k-mesh than the energies' moved an energy of adsorption by up to 0.02 eV (1.0%), a wider cell (where the site was the same) by 0.05 eV (2.3%), and more held layers by 0.06 eV (2.9%), where the percentages are of those energies' mean size.", "method": "Plane-wave PAW DFT in our DFT code. rev-vdW-DF2 made the structures and vibrations, from starts that learned potentials proposed, and r²SCAN+rVV10, optB88-vdW and RPBE are single points on those structures. optB88-vdW is close kin to rev-vdW-DF2, so their agreement shows little. RPBE has no dispersion, so it binds large fragments too weakly, to the slab and to each other. A star marks what is adsorbed. Energies are electronic, with no zero-point energy unless they say so. PET-MAD ran with D3 dispersion. The slab is Ir150, with its lowest 100 atoms held, in a cell of 1.61 nm² by 30 Å, with a dipole correction. Its k-mesh is 2×2 shifted for structures and 3×3 shifted for energies, which are extrapolated from a Gaussian smearing of 0.2 eV. Each energy had a search for lower electronic states. rev-vdW-DF2's also tested for a magnet, and the other methods have spin only where it found one. In a bond or a structure the slab's atoms are marked (s) and the layer's (l), and z is from the slab's highest atom under the layer alone. Atoms count as bonded within 1.22 times the sum of their covalent radii plus 0.1 Å, and hollows of different stacking aren't told apart. Wavenumbers are with the slab held still, so by the reduced mass the stretch of a bond to one of its atoms is too low, by up to about half where that atom is much the lighter. The layer is held still too, so the stretch of a heavy atom's bond to one of its light atoms can be several times too low. The layer's copies are spectators, and whatever the equation names is added to them. Every structure has that same count, which stay whole on the slab but are arranged anew, and its energy is taken against the layer alone, as its own search arranged it, which needn't be the lowest way. What is added can squeeze the spectators into the rest of a small cell, which can cost more than on a wide face at this coverage. Only a metal atom that is added, bare or in a complex, may bond to spectators, and not if one of its ligands is their like. Any other bond to one counts as another species, and so as another step. Whether such a layer would form, or last at a process's temperature, isn't tested here. Each reactant and product is at its lowest found, in a cell of its own with the whole layer.", "the_layer_alone_in_rev-vdW-DF2": {"copies_by_their_bonds": {"C to 1 Ir (×5)": 3}}, "search": "The learned potential PET-MAD began 18 scans and 40 guesses with the bonds half made, tried tops in 112 further arrangements of the spectators, and refined the lowest. DFT tried 3 of its lowest paths, and a lower one may exist. Moves between sites, of the spectators too, are taken to be faster than the step.", "known_errors": ["Against 15 barriers of small molecules on Ru, Rh, Ir and NiAl, derived from measurements (three are those of functionals that match molecular beams, one of them RPBE), the mean absolute error was 0.41 eV (46% of the mean size) in rev-vdW-DF2, 0.50 (55%) in r²SCAN+rVV10, 0.35 (39%) in optB88-vdW and 0.16 (18%) in RPBE. On average rev-vdW-DF2 put the 7 from the gas 0.56 eV (77%) too low, the 5 splittings on the surface 0.29 eV (31%) too low and the 3 recombinations 0.28 eV (22%) too high. In rev-vdW-DF2, 29 differences between them of over 0.2 eV (0.87 on average) were 58% off, and 86% had the right sign. So rev-vdW-DF2 missed our pass mark (0.2 eV and 25%, with differences under 50% off and 85% right in sign). RPBE met it. Trends between faces are barely tested. No measured case had a halogen, a precursor or a large ligand, or was on Mo or a silicide.", "That check is of clean faces. Among spectators only two values were checked, water's binding among O on Ru and CO's barrier to burning among O on Rh (with 0.44 of a layer, against the measured 0.5), and the mean absolute error was 0.18 eV (20% of the mean size) in rev-vdW-DF2, 0.33 (37%) in r²SCAN+rVV10, 0.18 (21%) in optB88-vdW and 0.27 (30%) in RPBE. These are too few for a pass.", "A lower arrangement may exist. A fragment that is no step's reactant has seldom had such a start.", "Of 161 random states and tops on covered faces, a search twice as long from another seed found one lower by over 0.1 eV for 29 (18%), by 1.12 eV at most, and only a higher one for 25. It found one for 1 of the 2 that had none.", "In 14 random cases with no spin in the narrower cells, VASP's r²SCAN+rVV10 gave the saddles' heights over their two ends within 0.008 eV of this program's on average (1.0% of their mean size), and 0.04 eV at worst."], "outcome": "The top is a saddle that was converged on DFT's forces, with a negative curvature along its mode. DFT relaxations from its two sides gave the structures before and after it. Those could stop at 0.05 eV/Å, so either may be a shelf and no true minimum.", "top_above_the_reactants_eV": {"covered": {"rev-vdW-DF2": 0.81, "r²SCAN+rVV10": 0.82, "optB88-vdW": 0.88}, "clean": {"rev-vdW-DF2": 0.8, "r²SCAN+rVV10": 0.85, "optB88-vdW": 0.86, "RPBE": 0.94}}, "top_above_the_free_molecule_eV": {"covered": {"rev-vdW-DF2": 0.1, "r²SCAN+rVV10": -0.03, "optB88-vdW": 0.05, "RPBE": 1.08, "range": "1.11 eV, 352% of their mean size (0.13 eV without RPBE)", "signs": "too near zero to tell"}, "clean": {"rev-vdW-DF2": -0.06, "r²SCAN+rVV10": -0.24, "optB88-vdW": -0.05, "RPBE": 0.97}}, "rise_of_the_top_from_the_clean_face_eV": {"rev-vdW-DF2": 0.16, "r²SCAN+rVV10": 0.2, "optB88-vdW": 0.1, "RPBE": 0.1, "range": "0.10 eV, 71% of their mean size (0.10 eV without RPBE)", "signs": "agree"}, "rates": {"about": "By transition-state theory, at kT/h over the highest in free energy of the top and the two sides, with no tunnelling, diffusion or count of equivalent paths. Where two fragments meet, a constant is per site, and is to be multiplied by both coverages. The adsorbate's atoms vibrate harmonically on a rigid slab, with imaginary modes and those under 50 cm⁻¹ raised to that, which understates the entropy of what is loosely bound. They leave out the layer's own vibrations and the entropy of its arrangements. The products apart have no energy here, so no rise to them is counted.", "°C": [200, 300, 400], "forward": {"rev-vdW-DF2_zero_point_change_to_the_top_eV": -0.18, "rev-vdW-DF2_prefactor_over_the_top_at_300_°C_per_s": "3.3e+12", "log10_rate_constant_per_s": {"rev-vdW-DF2": [5.7, 6.9, 7.8], "r²SCAN+rVV10": [5.5, 6.8, 7.7], "optB88-vdW": [5.0, 6.3, 7.3], "RPBE": [3.5, 5.1, 6.3], "range": [2.2, 1.8, 1.5], "range_without_RPBE": [0.7, 0.6, 0.5]}}, "from_the_gas": {"about": "Of an ideal gas that is trapped at every collision, and then either leaves or takes this step, on 15 sites a nm². It assumes a free way to where the path begins, which may be a ready hole in the layer, so the real chance may be orders of magnitude lower.", "collisions_per_site_and_s_at_10_Pa": [10000.0, 9500.0, 8700.0], "log10_chance_per_collision_if_the_way_in_is_free": {"rev-vdW-DF2": [-3.8, -3.8, -3.7], "r²SCAN+rVV10": [-2.4, -2.6, -2.7], "optB88-vdW": [-3.3, -3.3, -3.3], "RPBE": [-14.3, -12.4, -11.0], "range": [11.9, 9.8, 8.3], "range_without_RPBE": [1.4, 1.2, 1.0]}}}, "in_rev-vdW-DF2": {"apart": {"CH3CH(CH3)OH*": "no bond to the slab", "H*": "H to 1 Ir"}, "along_the_path": {"before": {"eV_against_the_top_on_the_structures_mesh": -0.88, "parting_C5–H6_Å": 1.12, "bonded": "no bond to the slab"}, "top": {"eV_against_the_top_on_the_structures_mesh": 0.0, "parting_C5–H6_Å": 1.63, "bonded": "H to 1 Ir"}, "after": {"eV_against_the_top_on_the_structures_mesh": -0.72, "parting_C5–H6_Å": 2.56, "bonded": "C to 1 Ir; H to 3 Ir"}}, "at_the_top": {"bonds_to_the_slab_Å": {"H6–Ir(s)": [1.63]}, "own_bonds_Å": {"C1–C5": 1.52, "C5–C7": 1.51, "C5–O11": 1.39}, "bader_charge_e": 0.05, "bader_charges_e": {"C1": 0.02, "C5": 0.49, "C7": 0.02, "O11": -1.08}, "work_function_eV": {"the_layer_alone": 3.85, "with_it": 3.82}, "wavenumbers_cm-1": "801i 57 67 73 158 169 249 258 292 359 413 440 459 535 778 909 963 972 1043 1106 1193 1305 1338 1348 1402 1406 1417 1428 2022 2888 2914 2957 2980 2990 3007 3165", "to_the_nearest_spectators_Å": ["H4–H(l) 2.65", "H12–H(l) 2.83", "H9–H(l) 2.94"], "structure_Å": "C1 0.00 0.00 3.18; H2 -0.27 0.18 4.24; H3 0.98 -0.50 3.15; H4 -0.75 -0.66 2.73; C5 0.02 1.34 2.46; H6 0.67 0.45 1.26; C7 1.13 2.26 2.92; H8 1.07 3.24 2.42; H9 2.12 1.82 2.70; H10 1.03 2.40 4.01; O11 -1.25 1.88 2.58; H12 -1.32 2.65 1.96; Ir(s) 0.25 1.29 -0.07; H(l) -3.21 -1.66 2.60; H(l) -3.17 4.75 2.39; H(l) 4.96 2.53 2.38"}}, "notes": ["CH3CH(CH3)OH* is bound differently on the clean face (O to 1 Ir), so the two faces' values are of unlike states.", "Some of the clean face's values are from a cell of another width."], "doubts": ["The barrier to getting through the layer from the gas has no estimate here, and may be what limits this step."], "run_times": ["a search for a fragment's layers with the learned potential PET-MAD (262 atoms): 4,219 s on 16 vCPUs (AMD EPYC).", "anneals by molecular dynamics, and relaxations with a learned potential, and not DFT (198 atoms): 129 s on one shared H100.", "relaxations with a learned potential, and not DFT (198 atoms): 2 s on one shared H100.", "rev-vdW-DF2 relaxation of a slab in our DFT code, 4 runs (198 atoms): 288 to 540 s each on 16 vCPUs (AMD EPYC).", "a run of our DFT code that needed more memory, 2 runs (198 atoms): 354 to 375 s each on 16 vCPUs (AMD EPYC).", "rev-vdW-DF2 single point on a slab in our DFT code, with a search for lower electronic states, 3 runs (198 to 210 atoms): 757 to 1,034 s each on 32 vCPUs (AMD EPYC).", "a search for a fragment's poses with the learned potential PET-MAD (162 atoms): 1,286 s on 16 vCPUs (Intel Xeon).", "a search for a step's saddles with the learned potential PET-MAD, 2 runs (162 to 210 atoms): 2,009 to 7,204 s each on 16 vCPUs (Intel Xeon).", "a search for a fragment's poses among spectators with the learned potential PET-MAD (210 atoms): 1,586 s on 16 vCPUs (Intel Xeon).", "rev-vdW-DF2 search for a saddle and its ends in our DFT code, with the learned potential PET-MAD choosing the steps (210 atoms): 4,989 s on 16 vCPUs (Intel Xeon).", "r²SCAN+rVV10 single point on a slab in our DFT code, with a search for lower electronic states (198 atoms): 1,107 s on 16 vCPUs (AMD EPYC).", "optB88-vdW single point on a slab in our DFT code, with a search for lower electronic states (198 atoms): 340 s on 16 vCPUs (AMD EPYC).", "RPBE single point on a slab in our DFT code, with a search for lower electronic states (198 atoms): 311 s on 16 vCPUs (AMD EPYC).", "rev-vdW-DF2 single point on a slab in our DFT code, with a search for lower electronic states (198 atoms): 130 s on 16 vCPUs (AMD EPYC).", "r²SCAN+rVV10 single point on a slab in our DFT code, with a search for lower electronic states (210 atoms): 412 s on 32 vCPUs (AMD EPYC).", "optB88-vdW single point on a slab in our DFT code, with a search for lower electronic states (210 atoms): 167 s on 32 vCPUs (AMD EPYC).", "RPBE single point on a slab in our DFT code, with a search for lower electronic states (210 atoms): 248 s on 32 vCPUs (Intel Xeon).", "rev-vdW-DF2 force constants of an adsorbate by finite differences in our DFT code, 2 runs (210 atoms): 2,026 to 2,647 s each on 16 vCPUs (AMD EPYC, Intel Xeon)."]}